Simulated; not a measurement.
{"formula": "Ni(NH3)6(I3)2", "space_group": "C2/c", "property": "relaxed structure and formation energy", "method": {"name": "r²SCAN+U+rVV10 (U = 2.4 eV on Ni)", "program": "dft", "known_error": "On molecular and organic crystals with hydrogen in our tests, none with a Hubbard U, it put 14 formation energies 0.1 eV per atom below their measured enthalpies, and made volumes 5% too small, on average. Its competing phases and elements may have used any of our builds. Put on one zero, their energies agreed within 0.13 meV per atom in nine of ten, but about one magnetic run in fifty ended in another state."}, "notes": ["DFT took every step of the relaxation. No distortion of lower symmetry was looked for, except any that an order of spins or orbitals brings, so the crystal may be unstable against one.", "The values with spin–orbit coupling rest on a further run, with no atom moved and the spins started along c. All the others leave it out.", "The hull is built from a list of measured and predicted phases of these elements, in the same method. Most of those were relaxed by a learned potential and then loosely by DFT, which in a few left the potential's cell as it was.", "The energies of the metals with a U, and of O₂, F₂ and Cl₂, each have a shift that is fitted to measured formation enthalpies.", "The formation energy leaves out zero-point energy, which matters with so much hydrogen, and in our tests those of compounds rich in N–H bonds lay 0.06 to 0.19 eV per atom below their measured enthalpies.", "A label such as N1 counts that element's sites, in the structure's order.", "In our tests on oxides of divalent Mn or Ni, the gap in r²SCAN with a U was mostly too narrow, by up to 1.8 eV.", "With spin–orbit coupling a gap in r²SCAN+U+rVV10 is usually too narrow, so it needn't be nearer the real one than the gap without.", "r²SCAN+U+rVV10 can choose the wrong magnetic order, or give one to a crystal that really has none."], "caution": "Some of these results are doubtful; see the notes after them.", "values": {"formation_energy_eV_per_atom": -0.407, "energy_above_hull_meV_per_atom": 51, "band_gap_eV": 1.76, "gap_is_direct": true, "least_direct_gap_eV": 1.76, "density_g_per_cm3": 3.22, "volume_Å3_per_atom": 15.36, "magnetic_order": "antiferromagnetic", "kind_of_order_is_decided_in_this_method": false, "net_moment_μB_per_formula_unit": 0.0, "formation_energy_with_spin_orbit_eV_per_atom": -0.404, "band_gap_with_spin_orbit_eV": 1.62, "dimensions_of_bonding": 0, "is_polar": false, "nearest_neighbours_Å": {"N–H": 1.02, "Ni–N": 2.13, "H–I": 2.8, "I–I": 2.94}, "neighbours": {"Ni": "6 N (4 at 2.13 and 2 at 2.16 Å) [NiN₆ octahedron]", "N1, N2 and N3": "3 H at 1.02 Å and 1 Ni at 2.13 to 2.16 Å", "H1, H6 and H9": "1 N at 1.02 Å, facing 1 I at 2.80 to 2.97 Å (N–H···I 145 to 170°)", "H2, H3, H4 and H5": "1 N at 1.02 Å, facing 1 I at 3.04 to 3.15 Å (N–H···I 115 to 171°)", "H7": "1 N at 1.02 Å, facing 1 I at 3.27 Å (N–H···I 121°, beyond van der Waals contact)", "H8": "1 N at 1.02 Å, facing 1 I at 3.64 Å (N–H···I 140°, beyond van der Waals contact)", "I1 and I2": "2 I at 2.94 Å (177 to 180° apart)", "I3 and I4": "1 H at 2.80 to 2.88 Å (bonded to another atom) and 1 I at 2.94 Å"}, "lowest_mixture_of_other_formulas": [{"formula": "NH4I", "space_group": "P4/nmm", "share_of_atoms": 0.774, "formation_energy_eV_per_atom": -0.499, "structure_is_from": "the Materials Project"}, {"formula": "Ni(NH3)2I2", "space_group": "C2/m", "share_of_atoms": 0.118, "formation_energy_eV_per_atom": -0.448, "structure_is_from": "our own calculations"}, {"formula": "NiI2", "space_group": "R-3m", "share_of_atoms": 0.065, "formation_energy_eV_per_atom": -0.283, "structure_is_from": "the Materials Project"}, {"formula": "N2", "share_of_atoms": 0.043}], "energy_above_that_mixture_meV_per_atom": 51}, "structure": {"cell": {"a": 14.948, "b": 15.045, "c": 8.636, "beta": 101.36}, "sites": [["Ni", "4c", 0.25, 0.25, 0], ["N", "8f", 0.1327, 0.3266, 0.89], ["N", "8f", 0.1927, 0.1315, 0.8873], ["N", "8f", 0.1873, 0.222, 0.1952], ["H", "8f", 0.0749, 0.2893, 0.8781], ["H", "8f", 0.1357, 0.3497, 0.7802], ["H", "8f", 0.129, 0.2571, 0.1952], ["H", "8f", 0.1237, 0.1339, 0.8516], ["H", "8f", 0.1221, 0.3811, 0.954], ["H", "8f", 0.2061, 0.0774, 0.959], ["H", "8f", 0.2288, 0.2356, 0.301], ["H", "8f", 0.1684, 0.1574, 0.2018], ["H", "8f", 0.2173, 0.1162, 0.7886], ["I", "4a", 0, 0, 0], ["I", "4e", 0, 0.4293, 0.25], ["I", "8f", 0.0558, 0.1876, 0.509], ["I", "8f", 0.1794, 0.4237, 0.4635]], "relaxed_in": "r²SCAN+U+rVV10 (U = 2.4 eV on Ni)", "before_relaxation": {"source": "a calculated one from the Materials Project", "space_group": "C2/c", "cell": {"a": 15.707, "b": 15.494, "c": 8.951, "beta": 101.54}, "sites": [["Ni", "4c", 0.25, 0.25, 0], ["N", "8f", 0.1348, 0.3195, 0.9013], ["N", "8f", 0.1959, 0.1339, 0.893], ["N", "8f", 0.1964, 0.2194, 0.1937], ["H", "8f", 0.08, 0.2904, 0.9233], ["H", "8f", 0.1267, 0.3237, 0.7849], ["H", "8f", 0.1298, 0.2144, 0.1675], ["H", "8f", 0.1358, 0.1434, 0.825], ["H", "8f", 0.1356, 0.3816, 0.9412], ["H", "8f", 0.1887, 0.0868, 0.9695], ["H", "8f", 0.2103, 0.265, 0.278], ["H", "8f", 0.2188, 0.1621, 0.2434], ["H", "8f", 0.2337, 0.108, 0.8232], ["I", "4a", 0, 0, 0], ["I", "4e", 0, 0.4307, 0.25], ["I", "8f", 0.0547, 0.1832, 0.5023], ["I", "8f", 0.1748, 0.4271, 0.4505]]}}, "notes_on_the_results": {"notes": ["The strongest bonds, judged by their lengths, form separate NiN₆H₁₈ and I₃ groups, and the shortest contact between those is H–I at 2.80 Å. Between atoms other than H it is N–I at 3.60 Å.", "Started from a learned potential's guess instead, DFT ends with 32 of the 62 atoms over 0.15 Å from the places that are given, by up to 0.97 Å for H. That is 32 meV higher for all 62 atoms together.", "The formation energy is relative to Ni's fitted energy, N₂ molecules, H₂ molecules and solid I₂.", "The magnetic order is undecided, since the lowest states are too close to rank with confidence. The spins lie 7.9 Å or more apart and hardly couple, so they would be paramagnetic at all but the lowest temperatures.", "Occupations of the d shells' natural orbitals, out of 1 for each spin, with U = 2.4 eV on Ni: Ni, majority 1.00 × 5 and minority 0.99 × 3, 0.17, 0.16.", "The band gap is direct, at the zone-boundary point k = (0.5, 0.5, 0). Here k is in the reciprocal axes of the conventional cell.", "Its band edges weren't searched for again with spin–orbit coupling, so its gap with that may be too wide."]}, "run_times": {"relaxation_and_ground_state": ["The learned potential PET-OMat, first guess at the structure, which DFT may not use (62 atoms): 21 s on 4 vCPUs (AMD EPYC).", "r²SCAN+U+rVV10 single point, 24 runs: from 13 s (62 atoms, 12 k-points, spin-polarised, light settings) to 79 s (124 atoms, 8 k-points, spin-polarised, light settings) on 16 vCPUs, summing to 17 min.", "r²SCAN+U+rVV10 relaxation, 8 runs (62 atoms, spin-polarised): from 39 s (12 k-points, 2 steps) to 2.5 min (48 k-points, 2 steps) on 16 vCPUs, summing to 14 min.", "r²SCAN+U+rVV10 single point with band energies, 3 runs (62 atoms, spin-polarised): from 51 s (8 k-points, bands at 12 k-points) to 6.8 min (48 k-points, bands at 77 k-points) on 16 vCPUs (Intel Xeon), summing to 10 min.", "r²SCAN+U+rVV10+SOC single point with band energies (62 atoms, 8 k-points, bands at 12 k-points): 1.7 min on 16 vCPUs (AMD EPYC).", "Together these used 11 vCPU-hours."]}}